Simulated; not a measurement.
{"formula": "Yb3Pd4", "space_group": "R-3", "property": "relaxed structure and formation energy", "method": {"name": "r²SCAN", "program": "our DFT code", "known_error": "On alloys and other crystals with few anions or none in our tests, it missed measured formation enthalpies by 0.05 eV per atom and volumes by 1.5% on average. Its competing phases and elements may have used any of our builds. Put on one zero, their energies agreed within 0.13 meV per atom in nine of ten, but about one magnetic run in fifty ended in another state."}, "notes": ["The values with spin–orbit coupling rest on a further run, with no atom moved and the spins started along c. All the others leave it out. In our tests on six compounds, our DFT code and VASP differed by 0.01 eV per atom on average in the coupling's effect on the formation energy.", "The hull is built from a list of measured and predicted phases of these elements, in the same method. Most of those were relaxed by a learned potential and then loosely by DFT, which in a few left the potential's cell as it was.", "In our tests the cohesive energies of 22 transition metals missed by 0.4 eV per atom on average, and a compound carries its elements' errors in proportion.", "The states at the Fermi level are averaged over about 0.1 eV.", "A label such as Pd1 counts that element's sites, in the structure's order.", "The formation energy is relative to fcc Yb and fcc Pd (ferromagnetic in r²SCAN, unlike the real metal; the moments lower that metal by about 10 meV per Pd atom).", "Our list of phases has no other structure of this formula, so none was compared.", "r²SCAN binds trivalent Yb too weakly, by about 0.6 eV for each Yb atom beyond its usual error, and divalent YbCl₂ by 0.4, in our tests against measurement. It also puts Yb's filled 4f levels too high, which narrows the gap of a compound of divalent Yb or closes it.", "r²SCAN can give a metal moments that are too large, or that the real one lacks, and can choose the wrong order."], "caution": "Some of these results are doubtful; see the notes after them.", "structure": {"cell": {"a": 13.056, "c": 5.71}, "sites": [["Yb", "18f", 0.0414, 0.2102, 0.2359], ["Pd", "3a", 0, 0, 0], ["Pd", "3b", 0, 0, 0.5], ["Pd", "18f", 0.0512, 0.2681, 0.7198]], "relaxed_in": "r²SCAN", "before_relaxation": {"source": "a calculated one from the Materials Project", "space_group": "R-3", "cell": {"a": 12.898, "c": 5.802}, "sites": [["Yb", "18f", 0.0412, 0.2135, 0.2258], ["Pd", "3a", 0, 0, 0], ["Pd", "3b", 0, 0, 0.5], ["Pd", "18f", 0.0501, 0.2607, 0.711]]}}, "values": {"formation_energy_eV_per_atom": -0.822, "energy_above_hull_meV_per_atom": 9, "cohesive_energy_eV_per_atom": 4.03, "band_gap_eV": 0.0, "states_at_fermi_level_per_eV_per_atom": 2.14, "unenhanced_sommerfeld_coefficient_mJ_per_K2_per_mol_of_atoms": 5.05, "density_g_per_cm3": 11.17, "volume_Å3_per_atom": 20.07, "magnetic_order": "ferromagnetic", "kind_of_order_is_decided_in_this_method": false, "net_moment_μB_per_formula_unit": 1.18, "formation_energy_with_spin_orbit_eV_per_atom": -0.852, "band_gap_with_spin_orbit_eV": 0.0, "states_at_fermi_level_with_spin_orbit_per_eV_per_atom": 2.57, "dimensions_of_bonding": 3, "is_polar": false, "nearest_neighbours_Å": {"Pd–Pd": 2.85, "Yb–Pd": 2.85}, "neighbours": {"Yb": "9 Pd at 2.85 to 3.30 Å and 1 Yb at 3.43 Å", "Pd1": "2 Pd at 2.85 Å and 6 Yb at 2.86 Å", "Pd2": "8 Pd (2 at 2.85 and 6 at 3.46 Å) and 6 Yb at 2.94 Å", "Pd3": "7 Yb at 2.85 to 3.30 Å and 4 Pd (1 at 2.92, 2 at 2.97 and 1 at 3.46 Å)"}, "lowest_mixture_of_other_formulas": [{"formula": "Yb3Pd5", "space_group": "Cmcm", "share_of_atoms": 0.571, "formation_energy_eV_per_atom": -0.823, "structure_is_by_analogy": true}, {"formula": "YbPd", "space_group": "Cmcm", "share_of_atoms": 0.429, "formation_energy_eV_per_atom": -0.841, "structure_is_by_analogy": true}], "energy_above_that_mixture_meV_per_atom": 9}, "measured": ["The measured Néel temperature is 3 K (quoted by Salamatin et al., arXiv:2003.11601, 2020)."], "notes_on_the_results": {"notes": ["DFT reaches this structure both by itself and after a learned potential has taken the relaxation's first steps. No distortion of lower symmetry was looked for, except any that an order of spins or orbitals brings, so the crystal may be unstable against one.", "Another state ties with parallel spins, which are shown by convention.", "The YbPd in the mixture lies 16 meV per atom below a measured form, which is in space group Pm-3m (COD 1539278).", "The relaxed crystal is itself among the listed phases, one from the Materials Project, and the Materials Project or the COD lists a sample in its space group.", "The magnetic order is undecided, since the lowest states are too close to rank with confidence.", "Spin–orbit coupling's change in the states at the Fermi level is so large that it may come from a sharp peak in the density of states, and is then unreliable.", "Spin–orbit coupling takes its largest spin moment from 0.39 to 0.27 μB."]}, "run_times": {"relaxation_and_ground_state": ["The learned potential PET-MAD, first guess at the structure, which DFT may not use (14 atoms): 13 s on 4 vCPUs (AMD EPYC).", "Our DFT code, r²SCAN single point, 3 runs (14 atoms): from 17 s (175 k-points, light settings) to 33 s (32 k-points, spin-polarised) on 4 vCPUs, summing to 76 s.", "Our DFT code, r²SCAN single point, 15 runs (spin-polarised): from 16 s (14 atoms, 200 k-points, light settings) to 3.3 min (14 atoms, 320 k-points) on 16 vCPUs (AMD EPYC), summing to 14 min.", "Our DFT code, r²SCAN relaxation, 2 runs (14 atoms, spin-polarised): 19 s (80 k-points, 5 steps) and 35 s (135 k-points, 6 steps) on 16 vCPUs (AMD EPYC).", "Our DFT code, r²SCAN single point with band energies (14 atoms, 320 k-points, bands at 154 k-points, spin-polarised): 71 s on 16 vCPUs (AMD EPYC).", "Our DFT code, r²SCAN single point with density of states (14 atoms, 80 k-points, 640-point k-mesh for the density of states, spin-polarised): 31 s on 16 vCPUs (AMD EPYC).", "Our DFT code, r²SCAN+SOC single point with density of states (14 atoms, 80 k-points, 640-point k-mesh for the density of states): 90 s on 16 vCPUs (AMD EPYC).", "Together these used 5.0 vCPU-hours."]}}